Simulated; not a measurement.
{"formula": "Rb2MgHg2Se4", "space_group": "C2/m", "property": "Bader charges", "method": {"name": "r²SCAN+rVV10, with Bader's analysis of the density", "program": "our DFT code", "known_error": "In our tests on over 100 crystals, our DFT code's and VASP's mean charges of an element differed by 0.01 e in the median, and by about 0.3 e at most, in perchlorates, where our DFT code's match a calculation with all the electrons."}, "notes": ["Sites are numbered by element in the order of the structure's list, and are given only where an element's atoms differ by 0.05 e or more.", "A Bader charge is not an oxidation state: in a salt it's usually smaller, and in an alloy it also counts how the atoms share the space.", "Our own script averages the atoms' charges, and gives any maximum of the density on a bond between two like atoms of a non-metal or metalloid to those atoms.", "The values leave out spin–orbit coupling.", "The remaining notes are on the crystal's structure and ground state.", "The gap in r²SCAN+rVV10 is typically 20 to 30% too narrow, by our tests."], "structure": {"cell": {"a": 16.57, "b": 4.12, "c": 7.871, "beta": 107.19}, "sites": [["Rb", "4i", 0.1229, 0, 0.5536], ["Mg", "2a", 0, 0, 0], ["Hg", "4i", 0.3362, 0, 0.0133], ["Se", "4i", 0.213, 0, 0.2077], ["Se", "4i", 0.4899, 0, 0.2239]], "relaxed_in": "r²SCAN+rVV10", "starting_structure": "a calculated one from the Alexandria database"}, "values": {"mean_charges_e": {"Rb": 0.8, "Mg": 1.67, "Hg": 0.32, "Se": -0.98}, "charges_of_unlike_sites_e": {"Se1": -0.78, "Se2": -1.17}, "mean_basin_volumes_Å3": {"Rb": 27.8, "Mg": 7.1, "Hg": 24.3, "Se": 36.4}}, "ground_state": {"method": "r²SCAN+rVV10", "program": "our DFT code", "energy_above_hull_meV_per_atom": 52, "magnetic_order": "none"}, "run_times": {"this_property": ["Our DFT code, r²SCAN+rVV10 single point with Bader charges (9 atoms, 160 k-points): 69 s on 4 vCPUs (Intel Xeon)."]}}